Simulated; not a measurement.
{"formula": "Ca3Al2P4", "space_group": "C2/c", "property": "point defect", "of": {"defect": "La on Ca's site", "site": ["Ca", "8f", 0.1206, 0.3708, 0.972]}, "method": {"name": "HSE06 supercell at one k-point, with the atoms held where r²SCAN left them after a search in PBEsol, and corrected for its size", "program": "VASP 6.6.1, with our DFT code for the band gap and the permittivities, and pydefect 0.10.1 for the correction", "known_error": "Twenty donors' levels were 0.13 eV from measured ones on average, but the eight deeper than 0.1 eV were 0.3 off and the worst 1.2."}, "notes": ["VASP then ran HSE06 on five of the defect's structures and on the perfect cell, with the atoms held. Those are the states that were stable in r²SCAN or might become so, with any other spin that lay lowest in PBEsol but that neither of the two could hold, and the hybrid hasn't tested any other charge. The valence-band top is the perfect cell's highest level, moved by r²SCAN's step from its k-point to the true top, and the gap of 1.9 eV is HSE06's by our DFT code.", "Where La has a partly filled d or f shell, its levels are less sure, since its structures and spins come from semilocal functionals, and a hybrid too can misplace such a shell.", "Only the nearest neighbours are listed, so longer bonds may be left out.", "The remaining notes are on the crystal's structure and ground state.", "The gap in r²SCAN is typically 20 to 30% too narrow, by our tests."], "caution": "Some of these results are doubtful; see the notes after them.", "structure": {"cell": {"a": 12.631, "b": 9.821, "c": 6.46, "beta": 90.39}, "sites": [["Ca", "4e", 0, 0.0986, 0.25], ["Ca", "8f", 0.1206, 0.3708, 0.972], ["Al", "8f", 0.2037, 0.124, 0.5892], ["P", "8f", 0.1136, 0.3281, 0.4765], ["P", "8f", 0.1558, 0.0859, 0.9359]], "relaxed_in": "r²SCAN", "starting_structure": "a calculated one from the Materials Project"}, "values": {"host_band_gap_eV": 1.93, "stable_charges": null, "transition_levels": [{"charges": "+1/0", "above_valence_band_eV": null, "below_conduction_band_eV": null}]}, "ground_state": {"method": "r²SCAN", "program": "our DFT code", "energy_above_hull_meV_per_atom": 0, "magnetic_order": "none"}, "notes_on_the_results": {"notes": ["Charges from +1 to −3 were calculated, in a supercell of 54 atoms whose images lie 9.8 Å apart. There, at one mean-value k-point, away from Γ, VASP relaxed 21 defect structures with PBEsol, and then, with r²SCAN, the best at each charge that the defect held. A relaxation stops, often at its first step in the second functional, once it is predicted to gain under 4 meV more in the first or 8 meV in the second, and that gain is counted. One that runs out of steps may have up to 50 meV left. The size correction (after Kumagai and Oba) uses a static permittivity of 14 to 22 by axis. Of two sites it is on the one that is lowest at a charge of +1, by 0.10 eV in PBEsol. Its other charges were started only there, and on another site its levels may differ.", "The study in r²SCAN has these doubts. At a charge of 0 the electron settles on La, whose empty 4f levels r²SCAN puts too low, so that charge's energy and levels aren't settled. The hybrid ran only on its structures, so a level beside a charge of 0 isn't settled here either.", "As the Fermi level rises through the gap, the defect's charge seems to go from +1 to 0. (+1/0) isn't settled: at a charge of 0, the study in r²SCAN, with self-interaction taken out, traps its electron, and the hybrid binds it less than that study does, and by under 0.6 eV if at all, on a structure from that study. Whatever that state's energy, the charges +1 and −1 cross 1.82 eV above the valence-band top and 0.11 eV below the conduction-band bottom, so the donor level is at least that deep. It isn't known whether the defect can turn negative.", "Counting from the valence-band top, the study from r²SCAN's energies, in the same gap, has (+1/0) at 1.61 eV. That study's energy at a charge of 0 isn't plain r²SCAN's, whose self-interaction tends to spread a carrier. The trapped electron's energy is taken from its orbital, as calculated in the same structure without that carrier. Not all of that study's levels are settled.", "At a charge of +1, it has 6 P at 2.87 to 3.22 Å and 1 Al at 3.40 Å, where Ca had 6 P at 2.84 to 3.29 Å and 1 Al at 3.36 Å.", "With self-interaction taken out, the study in r²SCAN traps an electron 0.32 eV from the conduction-band bottom, at a charge of 0. Methods can differ by half an eV or more on such a carrier, even on one structure.", "These further numbers aren't settled. A state at a charge of 0 isn't counted, since a carrier is bound less than in r²SCAN with its self-interaction taken out. If it is counted, then by HSE06's own states, at +1, 0, −1 and −2, (+1/0) lies 0.26 eV below the conduction-band bottom.", "No starting structure put a second electron into the first one's distortion, so a state with two may lie lower than any here, which would deepen its level or add one."]}, "run_times": {"this_property": ["Our DFT code, r²SCAN single point (18 atoms, 24 k-points): 9 s on 4 vCPUs (Intel Xeon Platinum 8375C).", "Our DFT code, HSE06 single point with band energies (18 atoms, 36 k-points, bands at 1 k-point): 3.3 min on 16 vCPUs (AMD EPYC).", "Our DFT code, r²SCAN single point with band energies (18 atoms, 50 k-points, bands at 4 k-points): 17 s on 4 vCPUs (Intel Xeon 6975P-C).", "Our DFT code, r²SCAN DFPT Γ-point phonons, permittivity and Born charges with their ground state (18 atoms, 48 k-points, further k-points of its own for the field's response): 5.5 min on 4 vCPUs (Intel Xeon 6975P-C).", "pydefect, finite-size charge corrections, 32 runs: 2 to 3 s each on 4 vCPUs (AMD EPYC), summing to 70 s.", "Its runs, timed or not, include those on the perfect crystal, and the semilocal search for the defect's structures."]}}